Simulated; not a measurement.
{"formula": "Zn4Se3S", "space_group": "P-43m", "property": "point defect", "of": {"defect": "Se on S's site"}, "method": {"name": "HSE06 supercell at one k-point, with the atoms relaxed from where r²SCAN left them after a search in PBEsol, and corrected for its size, with r²SCAN's changes of energy in a larger supercell of 96 atoms", "program": "VASP 6.6.1, with our DFT code for the band gap and the permittivities, and pydefect 0.10.1 for the correction", "known_error": "This sort of defect wasn't checked systematically, but donors' levels deeper than 0.1 eV were 0.3 eV from measured ones on average, and anion vacancies' 0.5 eV; those tests had no larger supercell and no relaxation in the hybrid."}, "notes": ["An electron that might trap itself beside it wasn't sought. Only the nearest neighbours are listed, so longer bonds may be left out.", "The remaining notes are on the crystal's structure and ground state.", "The gap in r²SCAN is typically 20 to 30% too narrow, by our tests."], "caution": "Some of these results are doubtful; see the notes after them.", "structure": {"cell": {"a": 5.597}, "sites": [["Zn", "4e", 0.2436, 0.2436, 0.2436], ["Se", "3c", 0, 0.5, 0.5], ["S", "1a", 0, 0, 0]], "relaxed_in": "r²SCAN", "starting_structure": "an ordered model of a disordered alloy, made by putting other elements into a structure from the Materials Project or the Crystallography Open Database and relaxing it with the learned potential PET-OMat"}, "values": {"host_band_gap_eV": 2.58, "stable_charges": [0], "transition_levels": []}, "ground_state": {"method": "r²SCAN", "program": "our DFT code", "energy_above_hull_meV_per_atom": 7, "magnetic_order": "none"}, "notes_on_the_results": {"notes": ["Charges from +2 to −2 were calculated, in a supercell of 48 atoms whose images lie 9.7 Å apart. There, at one mean-value k-point, away from Γ, VASP relaxed 16 defect structures with PBEsol, and then, with r²SCAN, the best at each charge that the defect held. A relaxation stops, often at its first step in the second functional, once it is predicted to gain under 4 meV more in the first or 8 meV in the second, and that gain is counted. One that runs out of steps may have up to 50 meV left. The size correction (after Kumagai and Oba) uses a static permittivity of 9.3.", "VASP then relaxed the perfect cell and three of the defect's structures in HSE06, on the same lattice. The perfect cell's atoms hardly moved. The valence-band top is the perfect cell's highest level, moved by r²SCAN's step from its k-point to the true top, and the gap of 2.6 eV is HSE06's by our DFT code.", "With r²SCAN, VASP also relaxed the states that are stable or nearly so in a larger supercell, of 96 atoms whose images lie 13.7 Å apart, and corrected them likewise. That changed their energies by 0.00 eV at 0. HSE06 wasn't run in that cell, and its energies at those charges are given the same changes.", "The defect is neutral at every Fermi level, with no level found in the gap. No positive state was found to be stable in the gap (though the crossing (+2/0) lies only 0.47 eV inside the valence band). No negative state was found to be stable in the gap.", "Counting from the valence-band top, the study from r²SCAN's energies, in the same gap, has no level in the gap.", "At a charge of 0, it has 4 Zn at 2.45 Å, where S had 4 Zn at 2.36 Å.", "The defect's own relaxation in HSE06 gained 0.01 eV at +2, 0.00 eV at 0 and 0.01 eV at −2.", "HSE06 often makes so wide a gap too narrow, by a few tenths of an eV or, in the widest, by over 2 eV, so levels may lie further from one edge or both than is given, and one just inside the true gap may be missed."]}, "run_times": {"this_property": ["Our DFT code, r²SCAN single point (8 atoms, 54 k-points): 5 s on 4 vCPUs (AMD EPYC).", "Our DFT code, HSE06 single point (8 atoms, 54 k-points): 9 s on 16 vCPUs (AMD EPYC).", "Our DFT code, r²SCAN single point with band energies (8 atoms, 108 k-points, bands at 4 k-points): 7 s on 4 vCPUs (AMD EPYC).", "Our DFT code, r²SCAN DFPT Γ-point phonons, permittivity and Born charges with their ground state (8 atoms, 5×5×5 k-mesh, 5×5×5 k-mesh for the density and further k-points of its own for the field's response): 20 s on 16 vCPUs (AMD EPYC).", "pydefect, finite-size charge corrections, 19 runs: 2 to 3 s each on 4 vCPUs (AMD EPYC), summing to 40 s.", "Its runs, timed or not, include those on the perfect crystal, and the semilocal search for the defect's structures."]}}